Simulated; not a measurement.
{"formula": "Cu3InTiTe4", "space_group": "P2_1/m", "property": "orbital make-up of the electronic states", "method": {"name": "r²SCAN+rVV10, with Löwdin's projections of the states", "program": "our DFT code", "known_error": "In our tests on 61 crystals, our DFT code and VASP agreed within 0.05 eV on a centre and 1 point on a share nine times in ten, but another choice of orbitals often changes a share by 10 to 60% of itself, and typically moves a centre by 0.1 eV, or by 0.3 for an early metal's d and 0.7 for a metal's p."}, "notes": ["Our DFT code projects the states on free atoms' orbitals, made orthogonal by Löwdin's method, and our own script averages over energy, so counts and shares are approximate.", "A shell's centre is the mean energy of the middle 80% of its filled states, over all its element's atoms, and its marks are the means around their 10% and 90% points. Its count includes its share of the bonds, so a formally empty shell has one too.", "The shares of the highest filled and the lowest empty state are means over any states that are degenerate with them. Those within 0.3 eV can differ, since a flatter band nearby can outweigh that state.", "The rest of the states lies in shells that aren't named, such as most elements' outer s, or in no orbital, as between the atoms. Most metals' empty p shells aren't projected on, so their neighbours' counts and shares take in part of that weight.", "These states are calculated without spin–orbit coupling, which would split In 5p and Te 5p.", "The remaining notes are on the crystal's structure and ground state.", "r²SCAN+rVV10 puts Cu's and Ag's filled d levels too high, so such a compound's gap is typically 0.6 to 1.1 eV too narrow, and can close."], "values": {"filled_shells": {"Cu 3d": {"electrons_per_atom": 9.8, "centre_eV": -2.76, "lower_mark_eV": -4.0, "upper_mark_eV": -1.5}, "In 5s": {"electrons_per_atom": 1.9, "centre_eV": -4.08, "lower_mark_eV": -5.6, "upper_mark_eV": -1.5}, "In 5p": {"electrons_per_atom": 1.0, "centre_eV": null, "lower_mark_eV": null, "upper_mark_eV": -1.1}, "Ti 3d": {"electrons_per_atom": 2.9, "centre_eV": -2.09, "lower_mark_eV": -5.5, "upper_mark_eV": -0.8}, "Te 5s": {"electrons_per_atom": 1.8, "centre_eV": -11.53, "lower_mark_eV": -12.3, "upper_mark_eV": -7.7}, "Te 5p": {"electrons_per_atom": 4.5, "centre_eV": -3.08, "lower_mark_eV": -5.4, "upper_mark_eV": -0.9}}, "shares_within_0.3_eV_of_the_valence_band_top_percent": {"Te 5p": 60, "Cu 3d": 29, "Ti 3d": 6, "the rest": 5}, "shares_within_0.3_eV_of_the_conduction_band_bottom_percent": {"Ti 3d": 51, "In 5p": 15, "Te 5p": 12, "Cu 3d": 4, "Te 5s": 1, "the rest": 16}, "shares_of_the_highest_filled_state_percent": {"Te 5p": 67, "Cu 3d": 29, "Ti 3d": 1, "the rest": 3}, "shares_of_the_lowest_empty_state_percent": {"Ti 3d": 45, "In 5p": 18, "Te 5p": 12, "Cu 3d": 4, "Te 5s": 1, "the rest": 20}}, "structure": {"cell": {"a": 5.996, "b": 8.028, "c": 10.126, "beta": 105.12}, "sites": [["Cu", "2e", 0.1653, 0.25, 0.3146], ["Cu", "4f", 0.2123, 0.009, 0.4991], ["In", "2e", 0.7214, 0.25, 0.9084], ["Ti", "2e", 0.6513, 0.25, 0.2905], ["Te", "2e", 0.2944, 0.25, 0.0847], ["Te", "2e", 0.5326, 0.25, 0.5273], ["Te", "4f", 0.1049, 0.0146, 0.7305]], "relaxed_in": "r²SCAN+rVV10", "starting_structure": "a calculated one from the Open Quantum Materials Database"}, "ground_state": {"method": "r²SCAN+rVV10", "program": "our DFT code", "energy_above_hull_meV_per_atom": 125, "magnetic_order": "none"}, "notes_on_the_results": {"notes": ["Part of In 5p lies far down, among the s bands, which pull its lower mark down to −11.5 eV, and can pull its centre too, which comes out at −4.00 eV, so neither is given as a value.", "Energies are from the valence-band top, and states are counted down to −12 eV, or −17 for In 5s, In 5p, Ti 3d, Te 5s and Te 5p. A shell may have gaps between its marks, so its centre is a mean and needn't be a level. Weight in a distant band can pull a mark far out, and the centre too."]}, "run_times": {"this_property": ["Our DFT code, r²SCAN+rVV10 single point with density of states (18 atoms, 60 k-points, 420-point k-mesh for the density of states): 63 s on 16 vCPUs (AMD EPYC)."]}}